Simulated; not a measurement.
{"formula": "TaRuSi", "space_group": "Ima2", "property": "orbital make-up of the electronic states", "method": {"name": "r²SCAN, with Löwdin's projections of the states", "program": "our DFT code", "known_error": "In our tests on 61 crystals, our DFT code and VASP agreed within 0.05 eV on a centre and 1 point on a share nine times in ten, but another choice of orbitals often changes a share by 10 to 60% of itself, and typically moves a centre by 0.1 eV, or by 0.3 for an early metal's d and 0.7 for a metal's p."}, "notes": ["Our DFT code projects the states on free atoms' orbitals, made orthogonal by Löwdin's method, and our own script averages over energy, so counts and shares are approximate.", "A shell's centre is the mean energy of the middle 80% of its filled states, over all its element's atoms, and its marks are the means around their 10% and 90% points. Its count includes its share of the bonds, so a formally empty shell has one too.", "Energies are from the Fermi level, and states are counted down to −12 eV, or −17 for Ta 5d and Si 3p. A shell may have gaps between its marks, so its centre is a mean and needn't be a level. Weight in a distant band can pull a mark far out, and the centre too.", "Densities of states are of both spins, and are converged to about 5%, except beside narrow peaks and in dips. Those at the Fermi level are averaged over about 0.1 eV, so beside a steep edge they take in its tail.", "The rest of the states lies in shells that aren't named, such as most elements' outer s, or in no orbital, as between the atoms. Most metals' empty p shells aren't projected on, so their neighbours' counts and shares take in part of that weight.", "These states are calculated without spin–orbit coupling, which would split Ta 5d.", "The remaining notes are on the crystal's structure and ground state.", "A real form can lie above another if it is made at high pressure or temperature. DFT can also misrank two forms, as r²SCAN puts rutile above anatase, and hcp Co above bcc."], "caution": "The crystal's structure or ground state is in some doubt; see the notes after the results.", "values": {"filled_shells": {"Ta 5d": {"electrons_per_atom": 4.0, "centre_eV": -3.37, "lower_mark_eV": -7.1, "upper_mark_eV": -0.7}, "Ru 4d": {"electrons_per_atom": 7.4, "centre_eV": -3.39, "lower_mark_eV": -6.0, "upper_mark_eV": -1.2}, "Si 3p": {"electrons_per_atom": 2.9, "centre_eV": -4.58, "lower_mark_eV": -6.8, "upper_mark_eV": -1.9}}, "states_at_the_fermi_level_per_eV_per_atom": 0.58, "mean_states_per_eV_per_atom_in_ranges_from_the_fermi_level": {"−1.5 to 0 eV": 0.42, "−0.3 to 0 eV": 0.5, "0 to 0.3 eV": 0.89, "0 to 1.5 eV": 0.72}, "shares_at_the_fermi_level_percent": {"Ta 5d": 48, "Ru 4d": 41, "Si 3p": 6, "the rest": 5}, "states_at_the_fermi_level_per_eV_per_atom_of_its_element": {"Ta 5d": 0.84, "Ru 4d": 0.72, "Si 3p": 0.1}}, "structure": {"cell": {"a": 7.257, "b": 11.135, "c": 6.468}, "sites": [["Ta", "4b", 0.25, 0.0009, 0], ["Ta", "4b", 0.25, 0.2192, 0.3613], ["Ta", "4b", 0.25, 0.6963, 0.8755], ["Ru", "4a", 0, 0, 0.3326], ["Ru", "8c", 0.0331, 0.6242, 0.2044], ["Si", "4b", 0.25, 0.0286, 0.5838], ["Si", "8c", 0.0034, 0.6669, 0.5798]], "relaxed_in": "r²SCAN", "starting_structure": "a calculated one from the Materials Project"}, "ground_state": {"method": "r²SCAN", "program": "our DFT code", "energy_above_hull_meV_per_atom": 28, "magnetic_order": "none"}, "notes_on_the_results": {"notes": ["Within 1.5 eV of the Fermi level the density of states, per eV and atom and averaged over about 0.1 eV, is highest (0.93) at +0.20 eV. Within 1.5 eV of the Fermi level it is lowest (0.27) at −0.65 eV.", "The remaining notes are on the crystal's structure and ground state.", "The crystal lies 28 meV per atom above another structure of this formula, one built by analogy with a form of TaFeSi, in space group Pnma."]}, "run_times": {"this_property": ["Our DFT code, r²SCAN single point with density of states (18 atoms, 7×7×7 k-mesh, 12×12×12 k-mesh for the density of states): 2.0 min on 16 vCPUs (AMD EPYC)."]}}